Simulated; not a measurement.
{"formula": "AgScO2", "space_group": "R-3m", "property": "band gap", "method": {"name": "HSE06, without phonons or spin–orbit coupling, but for the values that name the coupling", "program": "dft", "known_error": "In our tests on 80 compounds of Cu or Ag, HSE06 missed the measured gap by 0.35 eV on average, and was usually too narrow."}, "notes": ["Coordinates of k are in the reciprocal axes of the conventional cell."], "values": {"band_gap_eV": 3.51, "gap_type": "indirect", "valence_top_at": "zone-boundary point k = (0.5, 0, 0.5)", "conduction_bottom_at": "Γ", "least_direct_gap_eV": 4.17, "least_direct_gap_at": "zone-boundary point k = (0.5, 0, 0.5)", "band_gap_with_spin_orbit_eV": 3.49}, "measured": ["Measured: optical gap 3.8 eV (powder, diffuse reflectance)."], "structure": {"cell": {"a": 3.204, "c": 18.604}, "sites": [["Ag", "3a", 0, 0, 0], ["Sc", "3b", 0, 0, 0.5], ["O", "6c", 0, 0, 0.1116]], "relaxed_in": "r²SCAN", "starting_structure": "a calculated one from the Materials Project"}, "ground_state": {"method": "r²SCAN", "program": "dft", "energy_above_hull_meV_per_atom": 0, "band_gap_eV": 2.52, "magnetic_order": "none"}, "notes_on_the_results": {"notes": ["The gap with spin–orbit coupling is HSE06's, less the 0.02 eV that the coupling takes from the gap in r²SCAN on this structure."]}, "run_times": {"this_property": ["HSE06 single point with band energies, 2 runs (4 atoms, 196 k-points): 11 s (bands at 1 k-point) and 14 s (bands at 2 k-points) on 16 vCPUs (Intel Xeon).", "r²SCAN+SOC single point with band energies (4 atoms, 196 k-points, with a search for the band edges): 32 s on 4 vCPUs (AMD EPYC).", "Together these used 8.8 vCPU-minutes.", "Of these, the runs added for a study of the band edges with spin–orbit coupling used 2.1 vCPU-minutes."]}}